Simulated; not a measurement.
{"formula": "K6CaI8", "space_group": "Fm-3m", "property": "refractive index and optical absorption", "method": {"name": "r²SCAN+rVV10 by independent particles, moved to HSE06's gap, without excitons, local fields, phonons or spin–orbit coupling", "program": "dft", "known_error": "In our tests on 54 crystals with direct gaps over 1.2 eV, it missed the refractive index measured below the gap by 3% on average, while Abbe numbers were about a quarter too high, and absorption near the edge was often only half the measured."}, "notes": ["The onsets rest on HSE06's gap, which is too narrow in such halides, and leave out excitons, which lower a real edge and so take back part of that error. In our tests on five, that gap lay from 1.5 eV under the measured edge of absorption to 0.3 above it.", "The remaining notes are on the crystal's structure and ground state.", "The gap of a halide in r²SCAN+rVV10 is typically 25 to 35% too narrow, by our tests.", "With spin–orbit coupling a gap in r²SCAN+rVV10 is usually too narrow, so it needn't be nearer the real one than the gap without."], "caution": "Some of these results are doubtful; see the notes after them.", "structure": {"cell": {"a": 13.918}, "sites": [["K", "24d", 0, 0.25, 0.25], ["Ca", "4a", 0, 0, 0], ["I", "8c", 0.25, 0.25, 0.25], ["I", "24e", 0.2274, 0, 0]], "relaxed_in": "r²SCAN+rVV10", "starting_structure": "a guess, made by putting other elements into another crystal's structure, and relaxing or resizing it with learned potentials"}, "values": {"refractive_index_at_long_wavelengths": 1.73, "electronic_permittivity": 2.99, "refractive_index_at_589_nm": 1.77, "abbe_number": 26, "onset_of_direct_absorption_at_1_per_μm_eV": 5.15, "onset_above_band_gap_eV": 0.01, "onset_of_direct_absorption_at_10_per_μm_eV": 5.68, "direct_absorption_at_589_nm_per_μm": 0, "efficiency_of_an_ideal_solar_cell_0.5_μm_thick_by_direct_absorption_percent": 0.0}, "ground_state": {"method": "r²SCAN+rVV10", "program": "dft", "energy_above_hull_meV_per_atom": 10, "magnetic_order": "none"}, "notes_on_the_results": {"notes": ["Every transition is moved up by 0.45 eV, which makes the least direct gap 5.13 eV, as in HSE06. That is also its band gap.", "The transition across r²SCAN+rVV10's least direct gap, at Γ, is allowed: its Kane energy 2|p|²/m is 8.62 eV, as a mean over polarisations. That is summed over the 3 transitions within about 0.03 eV of the lowest.", "Up to 12 eV, the mean ε₂, smoothed by 0.1 eV, has peaks of 3.7 at 6.2 eV, 5.6 at 7.4 eV and 5.0 at 9.0 eV.", "Spin–orbit coupling, which is left out, narrows the least direct gap by 0.34 eV, and may move the onsets by as much."]}, "run_times": {"this_property": ["HSE06 single point with band energies (15 atoms, 2×2×2 k-mesh, bands at 1 k-point): 14 s on 16 vCPUs (Intel Xeon).", "r²SCAN+rVV10 single point with independent-particle optics (15 atoms, 3×3×3 k-mesh, 216 bands, k·p interpolation between the k-points): 1.9 min on 4 vCPUs (Intel Xeon).", "r²SCAN+rVV10 single point with independent-particle optics (15 atoms, 3×3×3 k-mesh, 1 k-point for the optics, 62 empty bands): 61 s on 4 vCPUs (Intel Xeon).", "Together these used 15 vCPU-minutes."]}}